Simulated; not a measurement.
{"formula": "TaCo3", "space_group": "I4/mmm", "property": "orbital make-up of the electronic states", "method": {"name": "r²SCAN, with Löwdin's projections of the states", "program": "our DFT code", "known_error": "In our tests on 61 crystals, our DFT code and VASP agreed within 0.05 eV on a centre and 1 point on a share nine times in ten, but another choice of orbitals often changes a share by 10 to 60% of itself, and typically moves a centre by 0.1 eV, or by 0.3 for an early metal's d and 0.7 for a metal's p."}, "notes": ["Our DFT code projects the states on free atoms' orbitals, made orthogonal by Löwdin's method, and our own script averages over energy, so counts and shares are approximate.", "A shell's centre is the mean energy of the middle 80% of its filled states, over all its element's atoms, and its marks are the means around their 10% and 90% points. Its count includes its share of the bonds, so a formally empty shell has one too.", "Energies are from the Fermi level, and states are counted down to −12 eV, or −17 for Ta 5d. A shell may have gaps between its marks, so its centre is a mean and needn't be a level. Weight in a distant band can pull a mark far out, and the centre too.", "Densities of states are of both spins, and are converged to about 5%, except beside narrow peaks and in dips. Those at the Fermi level are averaged over about 0.1 eV, so beside a steep edge they take in its tail.", "The rest of the states lies in shells that aren't named, such as most elements' outer s, or in no orbital, as between the atoms. Most metals' empty p shells aren't projected on, so their neighbours' counts and shares take in part of that weight.", "These states are calculated without spin–orbit coupling, which would split Ta 5d.", "The remaining notes are on the crystal's structure and ground state.", "r²SCAN puts the magnetic metals Cr, Fe and Co too low in energy beside many of their compounds, so one that has been made can seem unstable, most of all where that element is among its competing phases.", "r²SCAN can give a metal moments that are too large, or that the real one lacks, and can choose the wrong order."], "caution": "The crystal's structure or ground state is in some doubt; see the notes after the results.", "values": {"filled_shells": {"Ta 5d": {"electrons_per_atom": 4.1, "centre_eV": -3.41, "lower_mark_eV": -5.3, "upper_mark_eV": -1.2}, "Co 3d": {"electrons_per_atom": 7.8, "centre_eV": -2.37, "lower_mark_eV": -4.3, "upper_mark_eV": -0.8}}, "states_at_the_fermi_level_per_eV_per_atom": 0.45, "mean_states_per_eV_per_atom_in_ranges_from_the_fermi_level": {"−1.5 to 0 eV": 1.28, "−0.3 to 0 eV": 0.54, "0 to 0.3 eV": 0.64, "0 to 1.5 eV": 0.85}, "shares_at_the_fermi_level_percent": {"Co 3d": 76, "Ta 5d": 14, "the rest": 10}, "states_at_the_fermi_level_per_eV_per_atom_of_its_element": {"Ta 5d": 0.25, "Co 3d": 0.45}}, "structure": {"cell": {"a": 3.594, "c": 15.012}, "sites": [["Ta", "4e", 0, 0, 0.1182], ["Co", "4c", 0, 0.5, 0], ["Co", "4d", 0, 0.5, 0.25], ["Co", "4e", 0, 0, 0.3783]], "relaxed_in": "r²SCAN", "starting_structure": "a calculated one from the Alexandria database"}, "ground_state": {"method": "r²SCAN", "program": "our DFT code", "energy_above_hull_meV_per_atom": 55, "magnetic_order": "ferromagnetic"}, "notes_on_the_results": {"notes": ["Within 1.5 eV of the Fermi level the density of states, per eV and atom and averaged over about 0.1 eV, is highest (1.96) at −1.15 eV. Within 1.5 eV of the Fermi level it is lowest (0.45) at −0.05 eV.", "The remaining notes are on the crystal's structure and ground state.", "Another structure of this formula, a measured one (COD 1538487) in space group R-3m, lies 34 meV per atom below the crystal."]}, "run_times": {"this_property": ["Our DFT code, r²SCAN single point with density of states (8 atoms, 10×10×10 k-mesh, 19×19×19 k-mesh for the density of states, spin-polarised): 91 s on 16 vCPUs (Intel Xeon)."]}}